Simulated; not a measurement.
{"title": "CH₃F breaking its C–F bond, on bare TiC(100)", "sort": "an etchant's dissociation", "process": "chemical etching, by neutral molecules or atoms in a vacuum, with no ions, light or solvent", "equation": "the surface + CH₃F(g) → CH₃ (on 1 Ti) + F (on 1 Ti)", "notation": "A star marks an atom that is bound to the rest of the solid, a dot a dangling bond, and (g) one molecule or atom in the gas.", "surface": "bare TiC(100).", "molecules": ["CH₃F, fluoromethane"], "series": [{"series": "A molecule breaks one of its bonds on a bare surface (the surface: bare TiC(100))", "what_changes": "the etchant", "here": "CH₃F"}, {"series": "A molecule breaks one of its bonds on a bare surface (the etchant: CH₃F)", "what_changes": "the surface and its site", "here": "bare TiC(100)"}], "method": {"slab": "The slab was cut from the bulk crystal, with 4 atomic layers. The lowest 2 are held at the bulk's places. For this record DFT relaxed all but the 52 held atoms of the slab's 104 (Ti₅₂C₅₂), in a periodic cell of 11.02 by 11.02 Å at 90° (1.21 nm²) that is 22.5 Å high.", "dft": "Plane-wave PAW DFT, with a cutoff of 570 eV (around which the plane waves fade out), a 3×3 mesh of k-points centred on Γ, Gaussian smearing of 0.2 eV and a dipole correction. Each gas is one molecule in a box, at the same cutoff. Structures were converged on r²SCAN+rVV10's own forces, to 0.03 eV/Å unless a doubt says otherwise, by our optimiser, in which a learned potential only chooses the next point. Each energy is then a single point with a search for lower electronic states, magnetic ones included. The values in rev-vdW-DF2 and RPBE are such single points on r²SCAN+rVV10's structures, and not those methods' own minima or saddles. RPBE has no dispersion term, so can put a state that dispersion binds, as it does a large adsorbed molecule, far too high.", "search": "Paths were searched with the potential PET-MAD (PET-MAD-S 1.6, learned from r²SCAN without spin), with D3(BJ) added. From 3 choices of reacting atoms it relaxed 117 poses with the bonds half made, tried to climb from 19 of them to saddles, and drove the bonds from 10 other starts, and found 29 paths, repeats included. The choices were of these sorts: with only F drawn to Ti; with F drawn to Ti and C to C; with F drawn to Ti and C to Ti. 6 of the lowest paths were then tried in DFT. The record gives one that runs downhill from the gas if there is one, and otherwise the lowest, preferring those without side reactions. Each saddle has a negative curvature in DFT, and was followed down on both sides. A lower path, or another reaction altogether, may exist. Any barrier between the gas and the path's start wasn't searched for in DFT. Beside those counts, a second search from 33 new starts, with another learned potential, offered DFT two further paths. The lowest product was sought from poses of the whole gas, and then by 403 relaxations in another learned potential, with the fragments set down at random sites or as in like cases' products. DFT relaxed 2 of the forms that those searches gave. The times that are listed leave out those searches' runs on the potentials.", "zero_point_terms": "They are harmonic, from the vibrations of 11 atoms at and around the reacting bonds, with all the others held.", "warnings": "The optimiser's points go through the program's interface for dynamics, which can warn of a trajectory's energy whenever the search jumps to an unrelated structure. A real change of electronic state at a given structure shows against its single point, and is then listed as a doubt."}, "known_errors": ["This sort of step hasn't been checked against measurements. Where 17 saddles from the same search were set against experiments, mostly for small molecules on silicon and metals, r²SCAN+rVV10's energy from the gas was off by 0.38 eV on average (70% of their mean size), and too low in 16. In a related check of 14 measured bonds of H, O, Cl and I atoms to metals, r²SCAN+rVV10 overbound by a mean 12% (28% in the four with a halogen), where RPBE erred by 5%.", "In a random 44 steps with a whole barrier, a harder search from another seed moved that by a mean 0.04 eV (3%), and lowered no highest saddle by over 0.05 eV, but in two it found only a barrier 0.3 or 0.5 eV (5 or 48%) higher. Of eight with a partial or stray path, it lowered one by 1.05 eV (75% of those barriers' mean). Of 11 with no barrier, it gave a saddle in one. ", "Energies are electronic ones, extrapolated to no smearing, with no zero-point, thermal or entropy terms and no spin–orbit coupling. They hold for this slab and coverage, and the slab's size wasn't varied for this case."], "reacting_bonds": {"mechanism_searched": "One C–F bond parts. The halves were drawn towards open atoms of the surface, but are free to end anywhere, or to part further.", "site_and_mechanism": "with only F drawn to Ti", "bonds_to_break": ["F109–C105"], "pairs_that_the_search_drew_together": ["Ti79–F109"]}, "outcome": "One saddle was found on the path. The lowest product found with no other bond of the gas parted is CH₃ (on 1 C and 2 Ti) + F (on 1 Ti).", "values": [{"quantity": "barrier", "definition": "The energy of the saddle less that of the path's start.", "eV": null, "withheld_because": ["The single point of the saddle, whose energy is the one used, lies 0.46 eV below the run that made its structure, so the two are probably in different electronic states."]}, {"quantity": "saddle's energy from the gas", "definition": "The energy of the saddle less that of the reactants apart. It's negative where the saddle lies below the gas's level.", "eV": null, "withheld_because": ["The single point of the saddle, whose energy is the one used, lies 0.46 eV below the run that made its structure, so the two are probably in different electronic states."]}, {"quantity": "reverse barrier", "definition": "The energy of the saddle less that of the path's end.", "eV": null, "withheld_because": ["The single point of the saddle, whose energy is the one used, lies 0.46 eV below the run that made its structure, so the two are probably in different electronic states."]}, {"quantity": "largest rise", "definition": "Each method's own largest rise from one state to a later one, between the reactants and the products, among the states that it calculated. In r²SCAN+rVV10 it's from the path's start to the saddle.", "eV": null, "withheld_because": ["The single point of the saddle, whose energy is the one used, lies 0.46 eV below the run that made its structure, so the two are probably in different electronic states."]}, {"quantity": "adsorption energy", "definition": "The energy of the path's start less that of the reactants apart. It's negative where the gas binds, before it reacts. Only places near the reacting sites were searched.", "eV": {"r²SCAN+rVV10": -0.47, "rev-vdW-DF2": -0.37, "RPBE": 0.08}, "agreement": "The slab's 2 methods with dispersion agree on the sign, and span 0.10 eV, or 21% of r²SCAN+rVV10's value. RPBE, without dispersion, has the opposite sign to r²SCAN+rVV10.", "zero_point_term_to_add_eV": {"r²SCAN+rVV10": 0.04}}, {"quantity": "reaction energy", "definition": "The energy of the path's end less that of the reactants apart. It's negative where the step releases energy. The product is the minimum in which this path ends, and may not be the lowest.", "eV": {"r²SCAN+rVV10": 0.34, "rev-vdW-DF2": 0.45, "RPBE": 0.96}, "agreement": "The slab's 2 methods with dispersion agree on the sign, and span 0.11 eV, or 32% of r²SCAN+rVV10's value. RPBE, without dispersion, has the same sign as r²SCAN+rVV10.", "zero_point_term_to_add_eV": {"r²SCAN+rVV10": -0.11}}, {"quantity": "reaction energy to the lowest product found", "definition": "The energy of the same bond's splitting, to the lowest product of a separate search over sites and conformers, which a learned potential proposed and DFT relaxed. No path to that product was calculated. This case's series take this value. In it C105 is bonded to H107, H106, H108, C92, Ti84 and Ti83; F109 is bonded to Ti79.", "eV": {"r²SCAN+rVV10": -1.77, "rev-vdW-DF2": -1.58, "RPBE": -0.79}, "agreement": "The slab's 2 methods with dispersion agree on the sign, and span 0.19 eV, or 11% of r²SCAN+rVV10's value. RPBE, without dispersion, has the same sign as r²SCAN+rVV10."}], "notes": ["No rate is given, since the barrier or the vibrations that were calculated don't support one."], "states": {"about": "All of these are r²SCAN+rVV10's, unless a key names another method. An atom's number is its place in the cell, and a bonded neighbour is any atom within about 1.3 times the sum of the covalent radii, which at a saddle can be a mere contact. Energies count from the surface before the step, with any arriving gas far away. An imaginary wavenumber is from DFT's curvature along a direction that the optimiser's model gave, so its size is a lower limit. Stiff vibrations are the harmonic ones above 1300 cm⁻¹, of the atoms around the reacting bonds alone. Atoms' moments are Hirshfeld's. Where a molecule has no bound empty level, its LUMO is a state of its box. A d band's centre is taken from 10 eV below the Fermi level to 5 eV above. The dipole is the whole cell's, and is positive where its positive end is on top.", "in_order": [{"state": "the surface before the step", "is": "a minimum", "bonded_neighbours_Å": {"Ti79": "C66 2.08, C92 2.16, C102 2.16, C104 2.16, C101 2.16"}, "bader_charges_e": {"Ti79": 1.78}, "work_function_eV": 4.5, "d_band_centres_from_the_fermi_level_eV": {"Ti79": 1.31}, "dipole_e_Å": -0.26}, {"state": "the arriving gas", "is": "a molecule of CH₃F", "lengths_Å": {"F109–C105": 1.39}, "stiff_vibrations_per_cm": [1481, 1491, 1491, 3025, 3110, 3112], "bonded_neighbours_Å": {"C105": "H107 1.09, H108 1.09, H106 1.09, F109 1.39", "F109": "C105 1.39"}, "bader_charges_e": {"C105": 0.62, "F109": -0.67}, "homo_lumo_gap_eV": {"r²SCAN+rVV10": 8.36}}, {"state": "the path's start", "is": "a minimum", "energy_eV": -0.47, "lengths_Å": {"F109–C105": 1.41, "Ti79–F109": 2.32}, "stiff_vibrations_per_cm": [1459, 1468, 1492, 3040, 3136, 3152], "bonded_neighbours_Å": {"Ti79": "C66 2.13, C104 2.17, C101 2.17, C102 2.17, C92 2.17, F109 2.32", "C105": "H108 1.09, H106 1.09, H107 1.09, F109 1.41", "F109": "C105 1.41, Ti79 2.32"}, "bader_charges_e": {"Ti79": 1.83, "C105": 0.54, "F109": -0.7, "sum over the atoms from the gas": -0.03}, "work_function_eV": 3.98, "dipole_e_Å": 0.09}, {"state": "the saddle", "is": "a saddle", "lengths_Å": {"F109–C105": 2.29, "Ti79–F109": 1.88}, "imaginary_wavenumber_per_cm": 319, "stiff_vibrations_per_cm": [1397, 1428, 3092, 3271, 3316], "bonded_neighbours_Å": {"Ti79": "F109 1.88, C101 2.18, C104 2.18, C102 2.20, C92 2.21, C66 2.35", "C105": "H108 1.08, H106 1.08, H107 1.08", "F109": "Ti79 1.88"}, "bader_charges_e": {"Ti79": 1.95, "C105": -0.04, "F109": -0.7, "sum over the atoms from the gas": -0.62}, "moments_muB": {"cell": 0.87, "Ti79": 0.02, "C105": 0.65, "F109": 0.05}, "work_function_eV": 4.88, "dipole_e_Å": -0.5}, {"state": "the path's end", "is": "a minimum", "energy_eV": 0.34, "lengths_Å": {"F109–C105": 3.05, "Ti79–F109": 1.8}, "stiff_vibrations_per_cm": [1390, 1417, 2999, 3099, 3124], "bonded_neighbours_Å": {"Ti79": "F109 1.80, C104 2.20, C101 2.20, C92 2.22, C102 2.22, C66 2.43", "C105": "H108 1.09, H106 1.09, H107 1.09, Ti80 2.17", "F109": "Ti79 1.80"}, "bader_charges_e": {"Ti79": 1.96, "C105": -0.4, "F109": -0.67, "sum over the atoms from the gas": -1.1}, "work_function_eV": 5.33, "dipole_e_Å": -0.78, "other_bonds_since_the_reactants": "Ti80–C105 formed"}]}, "structures": {"about": "Positions in Å of the reacting groups and the atoms that hold them, with the vacuum along +z. The minima and saddles are r²SCAN+rVV10's. The slab is periodic in its plane, so two bonded atoms may be printed a cell apart.", "the path's start": "C66 9.32 8.47 10.33; Ti79 9.32 8.47 12.46; Ti80 11.02 11.02 12.39; C92 11.45 8.90 12.50; C101 7.19 8.05 12.50; C102 8.90 10.60 12.51; C104 9.75 6.35 12.50; C105 9.93 9.45 15.60; H106 9.38 10.38 15.45; H107 10.97 9.54 15.29; H108 9.85 9.09 16.63; F109 9.33 8.46 14.78", "the saddle": "C66 9.32 8.47 10.31; Ti79 9.32 8.47 12.66; Ti80 11.02 11.02 12.40; C92 11.47 8.90 12.49; C101 7.18 8.04 12.50; C102 8.88 10.62 12.49; C104 9.75 6.33 12.50; C105 10.52 10.31 15.44; H106 9.71 10.99 15.22; H107 11.48 10.42 14.94; H108 10.44 9.62 16.26; F109 9.38 8.55 14.53", "the path's end": "C66 9.32 8.48 10.30; Ti79 9.32 8.47 12.73; Ti80 11.03 11.04 12.65; C92 11.48 8.86 12.49; C101 7.17 8.04 12.49; C102 8.85 10.62 12.50; C104 9.75 6.32 12.49; C105 10.98 10.94 14.82; H106 9.96 11.00 15.19; H107 11.56 11.81 15.16; H108 11.44 10.02 15.19; F109 9.28 8.42 14.52"}, "run_times": ["search for the step's paths with the learned potential PET-MAD and D3(BJ) (109 atoms): 1,264 s on 16 vCPUs (Intel Xeon).", "starts for a second search with the learned potential PET-MAD and D3(BJ) (109 atoms): 145 s on 8 vCPUs (Intel Xeon).", "searches for saddles and their ends with a learned potential, and not DFT (109 atoms): 154 s on one shared H100.", "single points on a second search's paths with the learned potential PET-MAD and D3(BJ) (109 atoms): 59 s on 4 vCPUs (AMD EPYC).", "r²SCAN+rVV10 relaxation, with the learned potential PET-MAD choosing the steps, 6 runs (104 to 109 atoms): 151 to 503 s each on 16 vCPUs (Intel Xeon, Intel Xeon 6975P-C).", "r²SCAN+rVV10 single point, with a search for lower electronic states, 9 runs (104 to 109 atoms): 759 to 1,361 s each on 16 vCPUs (AMD EPYC, AMD EPYC 9755, Intel Xeon, Intel Xeon 6975P-C).", "r²SCAN+rVV10 relaxation of a molecule in the DFT code, with the learned potential PET-MAD choosing the steps (5 atoms): 12 s on 8 vCPUs (AMD EPYC).", "r²SCAN+rVV10 single point of a molecule in the DFT code, with a search for lower electronic states (5 atoms): 22 s on 8 vCPUs (AMD EPYC).", "r²SCAN+rVV10 search for saddles and their ends in the DFT code, with the learned potential PET-MAD choosing the steps (109 atoms): 4,269 s on 16 vCPUs (AMD EPYC).", "r²SCAN+rVV10 search for saddles and their ends in the DFT code, with the learned potential PET-MAD choosing the steps (109 atoms): 53,479 s on 32 vCPUs (Intel Xeon).", "rev-vdW-DF2 single point, with a search for lower electronic states, 2 runs (104 to 109 atoms): 579 to 845 s each on 16 vCPUs (AMD EPYC 9755, Intel Xeon).", "RPBE single point, with a search for lower electronic states, 2 runs (104 to 109 atoms): 387 to 564 s each on 16 vCPUs (AMD EPYC, AMD EPYC 9755).", "rev-vdW-DF2 single point of a molecule in the DFT code, with a search for lower electronic states (5 atoms): 15 s on 8 vCPUs (AMD EPYC).", "RPBE single point of a molecule in the DFT code, with a search for lower electronic states (5 atoms): 9 s on 8 vCPUs (AMD EPYC).", "rev-vdW-DF2 single points on 3 structures in the DFT code, with a search for lower electronic states (109 atoms): 692 s on 32 vCPUs (Intel Xeon).", "RPBE single points on 3 structures in the DFT code, with a search for lower electronic states (109 atoms): 528 s on 32 vCPUs (AMD EPYC).", "r²SCAN+rVV10 force constants by finite differences in the DFT code, 4 runs (104 to 109 atoms): 1,699 to 4,998 s each on 16 vCPUs (AMD EPYC, Intel Xeon).", "r²SCAN+rVV10 force constants by finite differences in the DFT code (5 atoms): 70 s on 8 vCPUs (AMD EPYC)."]}